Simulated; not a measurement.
{"material": "amorphous SiO₂/largely crystalline HfO₂ with an oxide layer of 50% B and 50% Y", "family": "dipole layers between amorphous silica and largely crystalline hafnia", "design": {"dopant": "B", "codopant": "Y", "share": 50}, "added_cations_1e14_per_cm2": {"B": 3.63, "Y": 3.63}, "method": "Learned potentials made this structure. NEP89 quenched the two films, and PET-MAD relaxed them, and then, with every mass set to 25 u, melted the middle of the stack at 5000 K, held it at 3200 K for 4.5 ps, cooled it to 1400 K in 9 ps and then to 100 K, and relaxed it. r²SCAN at 500 eV (PAW, Γ point, dipole correction) then relaxed it for up to 12 steps, towards 0.12 eV/Å. Atoms tagged 0 stayed where the potentials put them, and those tagged 2 moved as one body. The undoped stacks' and crystalline oxides' values were calculated beforehand in the DFT code, with the same PAW files. A threshold shift is the vacuum step of a blank, which is the same stack with a layer of HfO₂, less this stack's.", "check_against_measurements": "This method missed its check: for six elements, differences between mean shifts were 0.32 V off, where 0.25 was allowed and predicting no change gives 0.44. That supports a large change's direction, and not its size. The other quantities are unchecked. No measured shift was compared for B. Measured with Y alone, in other stacks: −0.14 V for 0.1 nm of its oxide, and −0.22 V for 0.7 nm (Zheng et al., IEEE Transactions on Electron Devices, 2022).", "limits": "There is no silicon channel, gate metal or fixed charge, and the layer was put at the interface by hand. The potentials have no explicit long-range electrostatics. PET-MAD's energies favour large dipoles more than r²SCAN's do, so it probably exaggerates differences between layers. The slab's free faces can set its gap. The melt's height is fixed by an assumed volume for each oxide, which the added thickness mostly repeats.", "note": "This is one small glass. Its step scatters from glass to glass by 0.6 to 1.2 V, depending on the layer, so only the mean of many is a prediction. A state's shares are as the DFT code divides it among the atoms, and another division would give other shares.", "zero_of_the_shifts": "The blank only adds HfO₂ to HfO₂, which should shift nothing, yet its vacuum step lies 0.26 ± 0.05 V from that of the stack with no layer, for an unknown cause. So the zero of these shifts is unsure by about that much, and those from the blank were mostly more negative than the measured ones. This layer's mean shift is negative from the blank and positive from the stack with no layer, so the calculation doesn't show which way it moves a threshold.", "threshold_shift_of_all_cells_V": {"mean": -0.194, "standard_error": 0.08, "cells": 128, "mean_from_the_stack_with_no_layer": 0.071}, "r2SCAN": {"vacuum_step_hafnia_less_silica_eV": -0.464, "slab_gap_eV": 4.058, "highest_filled_state_shares": {"Si": 0.0, "O": 0.96, "Hf": 0.04, "Y": 0.0, "B": 0.0}, "lowest_empty_state_shares": {"Si": 0.07, "O": 0.59, "Hf": 0.11, "Y": 0.22, "B": 0.02}, "threshold_shift_V": -1.331, "largest_force_left_eV_per_angstrom": 0.073, "dopants": {"B": {"effective_coordination_number": 2.86, "oxygen_bond_angstrom": 1.366, "share_of_its_oxygens_on_Si": 0.33, "share_of_its_oxygens_on_Hf": 0.42}, "Y": {"effective_coordination_number": 5.08, "oxygen_bond_angstrom": 2.239, "share_of_its_oxygens_on_Si": 0.28, "share_of_its_oxygens_on_Hf": 0.67}}, "Si_O_Si_bridges": 44, "oxygens_on_one_Si": 8, "O_O_bonds": 0}, "structure_from_the_learned_potentials": {"cell_angstrom": [10.5, 10.5, 29.0], "elements": "Si O O Si O O Si O O O O O O O O O O O Si Si O Si O O O O Si Si O O Si O O Si Si O Si O Si Si O O O O Si Si O O O O O O O Si Si O O O Si Si Si O O Si O O O Si O O O Si O O O O Hf O O O O Hf O O O O Hf O O O O O O Hf O Hf O O Hf O O O O Hf Hf Hf Hf Hf O Hf Hf Hf Hf O Hf Hf Hf O Hf O O O O Hf O Hf O O O O O O O O O O Hf O O Hf O Hf O O O O Y O O B B Y B O O O Y O Y B O O O O", "tags": "00100110100011011001000010011011101100100111100001101101110010010111010111121121111211222212122221221222112121112122112211122111221212221122211211111111111111111111", "positions_angstrom": [[9.808, 4.388, 6.081], [6.827, 3.411, 7.875], [9.369, 7.026, 12.221], [0.954, 9.727, 6.529], [6.502, 7.398, 5.533], [2.205, 6.766, 11.58], [2.941, 4.444, 9.23], [2.878, 5.903, 8.437], [8.528, 7.71, 9.835], [0.759, 0.532, 5.543], [5.803, 4.938, 6.085], [9.678, 7.114, 7.537], [4.617, 6.064, 12.43], [3.152, 1.172, 11.751], [9.866, 4.404, 7.696], [2.735, 8.096, 9.327], [8.493, 1.356, 12.409], [4.779, 7.23, 7.37], [6.358, 0.833, 6.517], [9.311, 0.569, 11.283], [8.28, 4.0, 5.687], [10.03, 7.358, 5.973], [0.396, 3.266, 5.588], [7.738, 0.859, 7.415], [4.948, 6.803, 9.9], [0.888, 8.255, 5.847], [6.811, 3.658, 6.278], [9.45, 8.153, 11.096], [0.435, 0.934, 11.351], [4.859, 0.7, 7.233], [0.035, 4.724, 9.122], [2.449, 4.74, 13.397], [6.711, 3.746, 10.403], [3.263, 0.778, 7.667], [5.804, 3.157, 9.183], [3.245, 4.515, 10.838], [3.914, 7.117, 8.713], [10.159, 9.804, 7.551], [4.156, 0.81, 10.446], [6.037, 6.415, 6.728], [4.265, 3.652, 8.694], [8.512, 4.552, 12.526], [5.385, 1.756, 9.964], [1.429, 3.827, 9.143], [3.059, 5.498, 12.11], [0.844, 1.93, 6.393], [7.196, 6.24, 7.887], [6.655, 10.052, 5.536], [10.175, 5.834, 5.407], [1.506, 1.316, 13.853], [7.057, 6.044, 11.185], [2.39, 1.992, 6.956], [0.598, 6.186, 9.571], [1.696, 0.651, 12.293], [7.415, 8.677, 5.93], [8.945, 9.534, 11.71], [9.244, 4.507, 10.098], [3.086, 0.851, 9.252], [9.21, 0.554, 8.062], [8.287, 7.394, 8.305], [7.909, 4.649, 11.013], [6.299, 2.237, 5.672], [8.869, 8.301, 5.286], [1.544, 7.357, 10.203], [10.222, 1.77, 7.593], [9.871, 5.96, 14.501], [4.717, 9.802, 10.674], [5.652, 6.78, 11.335], [7.6, 8.695, 7.572], [8.99, 0.644, 9.674], [2.43, 9.941, 7.197], [8.785, 5.976, 13.303], [4.553, 10.444, 17.981], [5.073, 3.951, 14.256], [6.703, 2.392, 18.923], [6.365, 9.048, 23.703], [2.685, 9.575, 18.242], [3.247, 6.769, 15.252], [2.866, 9.051, 23.705], [8.053, 10.238, 17.963], [3.066, 8.044, 19.512], [10.093, 4.264, 18.465], [4.532, 5.601, 17.945], [4.611, 6.645, 21.701], [9.545, 2.408, 19.025], [5.944, 8.017, 18.626], [4.609, 2.647, 23.277], [9.863, 6.609, 23.662], [1.113, 9.37, 21.892], [2.863, 3.796, 23.715], [2.874, 8.768, 16.452], [6.36, 1.354, 23.648], [6.347, 0.128, 20.119], [2.863, 10.485, 22.172], [1.105, 1.4, 21.692], [6.365, 10.486, 22.175], [4.609, 1.395, 21.691], [9.882, 0.118, 20.086], [9.864, 10.489, 22.178], [9.865, 9.053, 23.71], [10.207, 5.542, 19.979], [4.614, 9.368, 21.886], [8.113, 1.398, 21.696], [4.615, 7.901, 23.282], [0.884, 1.404, 19.56], [8.086, 1.013, 19.522], [1.11, 2.647, 23.282], [6.653, 8.99, 17.033], [6.358, 3.796, 23.705], [1.278, 6.823, 19.573], [8.369, 5.761, 16.198], [7.132, 0.81, 13.89], [8.116, 7.902, 23.282], [6.508, 5.028, 16.355], [6.361, 5.236, 22.181], [2.862, 5.237, 22.187], [2.928, 4.338, 18.132], [1.432, 3.227, 18.936], [1.114, 7.904, 23.287], [9.861, 1.357, 23.652], [0.332, 10.049, 15.213], [8.184, 4.913, 18.164], [5.116, 8.075, 15.866], [9.863, 5.239, 22.188], [8.116, 6.648, 21.7], [6.246, 4.302, 18.324], [0.725, 8.367, 18.446], [8.278, 7.702, 16.765], [8.114, 4.122, 21.895], [8.117, 9.37, 21.889], [4.361, 3.012, 18.543], [2.863, 6.608, 23.658], [7.47, 6.315, 14.214], [2.859, 1.354, 23.643], [1.112, 4.123, 21.9], [6.366, 6.606, 23.652], [4.747, 6.819, 19.574], [2.828, 0.488, 19.937], [4.608, 4.119, 21.89], [8.111, 2.65, 23.282], [9.86, 3.798, 23.714], [4.816, 1.25, 19.44], [10.03, 4.581, 16.491], [1.109, 6.65, 21.704], [2.877, 5.471, 20.005], [7.319, 10.048, 15.35], [1.339, 5.544, 15.441], [7.184, 2.732, 14.579], [5.138, 1.646, 14.494], [1.076, 10.417, 14.22], [5.558, 9.524, 11.736], [9.946, 9.468, 17.103], [5.849, 2.85, 14.506], [0.464, 8.478, 10.601], [1.145, 0.384, 17.87], [2.594, 3.853, 16.146], [5.354, 6.03, 14.782], [6.108, 5.307, 20.023], [3.199, 2.8, 14.38], [3.727, 7.906, 15.873], [1.369, 5.728, 17.82], [5.951, 0.002, 12.534], [5.945, 8.226, 11.962], [1.537, 9.711, 13.089]]}, "structure_after_r2SCAN": {"cell_angstrom": [10.5, 10.5, 29.0], "elements": "Si O O Si O O Si O O O O O O O O O O O Si Si O Si O O O O Si Si O O Si O O Si Si O Si O Si Si O O O O Si Si O O O O O O O Si Si O O O Si Si Si O O Si O O O Si O O O Si O O O O Hf O O O O Hf O O O O Hf O O O O O O Hf O Hf O O Hf O O O O Hf Hf Hf Hf Hf O Hf Hf Hf Hf O Hf Hf Hf O Hf O O O O Hf O Hf O O O O O O O O O O Hf O O Hf O Hf O O O O Y O O B B Y B O O O Y O Y B O O O O", "tags": "00100110100011011001000010011011101100100111100001101101110010010111010111121121111211222212122221221222112121112122112211122111221212221122211211111111111111111111", "positions_angstrom": [[9.808, 4.388, 6.081], [6.827, 3.411, 7.875], [9.548, 7.07, 12.066], [0.954, 9.727, 6.529], [6.502, 7.398, 5.533], [2.268, 6.845, 11.531], [2.955, 4.456, 9.242], [2.878, 5.903, 8.437], [8.541, 7.83, 9.806], [0.759, 0.532, 5.543], [5.803, 4.938, 6.085], [9.678, 7.114, 7.537], [4.718, 6.165, 12.394], [3.275, 1.33, 11.693], [9.866, 4.404, 7.696], [2.758, 8.126, 9.267], [8.6, 1.534, 12.274], [4.779, 7.23, 7.37], [6.358, 0.833, 6.517], [9.434, 0.654, 11.248], [8.28, 4.0, 5.687], [10.03, 7.358, 5.973], [0.396, 3.266, 5.588], [7.738, 0.859, 7.415], [4.977, 6.834, 9.878], [0.888, 8.255, 5.847], [6.811, 3.658, 6.278], [9.527, 8.264, 11.024], [0.551, 1.039, 11.32], [4.859, 0.7, 7.233], [0.054, 4.748, 9.119], [2.602, 4.872, 13.378], [6.73, 3.798, 10.416], [3.263, 0.778, 7.667], [5.829, 3.2, 9.191], [3.3, 4.576, 10.833], [3.914, 7.117, 8.713], [10.159, 9.804, 7.551], [4.229, 0.856, 10.411], [6.037, 6.415, 6.728], [4.265, 3.652, 8.694], [8.593, 4.672, 12.518], [5.465, 1.768, 9.903], [1.44, 3.844, 9.16], [3.175, 5.615, 12.071], [0.844, 1.93, 6.393], [7.196, 6.24, 7.887], [6.655, 10.052, 5.536], [10.175, 5.834, 5.407], [1.7, 1.385, 13.813], [7.123, 6.11, 11.124], [2.39, 1.992, 6.956], [0.612, 6.219, 9.556], [1.838, 0.78, 12.236], [7.415, 8.677, 5.93], [9.092, 9.63, 11.733], [9.264, 4.523, 10.085], [3.122, 0.87, 9.247], [9.21, 0.554, 8.062], [8.287, 7.394, 8.305], [7.949, 4.702, 11.02], [6.299, 2.237, 5.672], [8.869, 8.301, 5.286], [1.57, 7.404, 10.157], [10.222, 1.77, 7.593], [10.2, 6.076, 14.337], [4.743, 9.838, 10.645], [5.73, 6.862, 11.292], [7.6, 8.695, 7.572], [9.042, 0.654, 9.663], [2.43, 9.941, 7.197], [9.023, 6.096, 13.232], [5.263, 10.711, 17.824], [5.257, 4.152, 14.296], [7.301, 2.708, 18.818], [7.031, 9.4, 23.553], [3.307, 9.908, 18.08], [3.677, 7.107, 15.164], [3.532, 9.403, 23.555], [8.578, 10.622, 17.798], [3.726, 8.364, 19.318], [10.678, 4.628, 18.374], [5.135, 5.915, 17.76], [5.277, 6.997, 21.55], [10.17, 2.75, 18.89], [6.595, 8.307, 18.55], [5.275, 2.999, 23.127], [10.529, 6.961, 23.512], [1.779, 9.722, 21.742], [3.529, 4.148, 23.564], [3.436, 9.21, 16.244], [7.026, 1.706, 23.498], [6.993, 0.459, 19.981], [3.529, 10.837, 22.021], [1.771, 1.751, 21.542], [7.031, 10.838, 22.025], [5.275, 1.747, 21.541], [10.521, 0.436, 19.894], [10.53, 10.841, 22.028], [10.531, 9.405, 23.559], [10.83, 5.907, 19.864], [5.28, 9.72, 21.736], [8.779, 1.75, 21.545], [5.281, 8.253, 23.131], [1.523, 1.746, 19.401], [8.718, 1.36, 19.388], [1.776, 2.999, 23.132], [7.12, 9.37, 16.956], [7.024, 4.148, 23.554], [1.936, 7.157, 19.453], [8.868, 6.109, 16.125], [7.254, 0.995, 13.744], [8.782, 8.254, 23.132], [7.087, 5.202, 16.246], [7.027, 5.588, 22.03], [3.528, 5.589, 22.037], [3.516, 4.664, 18.005], [2.034, 3.589, 18.853], [1.78, 8.255, 23.136], [10.527, 1.709, 23.502], [0.741, 10.007, 15.175], [8.756, 5.261, 18.075], [5.618, 8.298, 15.819], [10.529, 5.591, 22.038], [8.782, 6.999, 21.549], [6.837, 4.584, 18.208], [1.398, 8.726, 18.37], [8.8, 8.053, 16.663], [8.78, 4.473, 21.744], [8.783, 9.722, 21.739], [4.948, 3.305, 18.361], [3.529, 6.96, 23.508], [7.798, 6.6, 14.167], [3.525, 1.706, 23.492], [1.778, 4.475, 21.75], [7.032, 6.958, 23.502], [5.374, 7.119, 19.432], [3.482, 0.816, 19.758], [5.274, 4.47, 21.739], [8.777, 3.002, 23.131], [10.526, 4.15, 23.564], [5.465, 1.56, 19.287], [10.569, 4.968, 16.418], [1.775, 7.002, 21.554], [3.525, 5.798, 19.859], [7.617, 10.316, 15.191], [1.77, 5.877, 15.341], [7.353, 2.89, 14.481], [5.287, 1.828, 14.358], [1.38, 10.447, 14.146], [5.642, 9.599, 11.675], [10.484, 9.757, 17.16], [6.022, 3.028, 14.431], [0.52, 8.575, 10.47], [1.786, 0.74, 17.702], [2.988, 4.156, 16.077], [5.742, 6.199, 14.857], [6.722, 5.614, 19.881], [3.374, 2.961, 14.371], [4.228, 8.241, 15.745], [1.958, 6.069, 17.711], [6.05, 0.106, 12.426], [6.068, 8.312, 11.878], [1.773, 9.801, 12.958]]}, "run_times": ["melt and quench of 2 cells with the learned potential PET-MAD, 64 runs (164 atoms): 2,114 to 5,485 s each on 4 vCPUs (AMD EPYC, Intel Xeon).", "r²SCAN relaxation, 128 runs (164 atoms): 118 to 1,173 s each on 16 vCPUs (AMD EPYC, Intel Xeon).", "HSE06 single point, 4 runs (164 atoms): 602 to 1,145 s each on 16 vCPUs (Intel Xeon)."]}